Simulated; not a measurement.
{"formula": "WNi2Cu", "space_group": "P4/mmm", "property": "orbital make-up of the electronic states", "method": {"name": "r²SCAN, with Löwdin's projections of the states", "program": "our DFT code", "known_error": "In our tests on 61 crystals, our DFT code and VASP agreed within 0.05 eV on a centre and 1 point on a share nine times in ten, but another choice of orbitals often changes a share by 10 to 60% of itself, and typically moves a centre by 0.1 eV, or by 0.3 for an early metal's d and 0.7 for a metal's p."}, "notes": ["Our DFT code projects the states on free atoms' orbitals, made orthogonal by Löwdin's method, and our own script averages over energy, so counts and shares are approximate.", "A shell's centre is the mean energy of the middle 80% of its filled states, over all its element's atoms, and its marks are the means around their 10% and 90% points. Its count includes its share of the bonds, so a formally empty shell has one too.", "Energies are from the Fermi level, and states are counted down to −12 eV, or −17 for W 5d. A shell may have gaps between its marks, so its centre is a mean and needn't be a level. Weight in a distant band can pull a mark far out, and the centre too.", "Densities of states are of both spins, and are converged to about 5%, except beside narrow peaks and in dips. Those at the Fermi level are averaged over about 0.1 eV, so beside a steep edge they take in its tail.", "The rest of the states lies in shells that aren't named, such as most elements' outer s, or in no orbital, as between the atoms. Most metals' empty p shells aren't projected on, so their neighbours' counts and shares take in part of that weight.", "These states are calculated without spin–orbit coupling, which would split W 5d."], "structure": {"cell": {"a": 2.652, "c": 6.832}, "sites": [["W", "1a", 0, 0, 0], ["Ni", "2h", 0.5, 0.5, 0.2632], ["Cu", "1b", 0, 0, 0.5]], "relaxed_in": "r²SCAN", "starting_structure": "a calculated one from the Alexandria database"}, "values": {"filled_shells": {"W 5d": {"electrons_per_atom": 5.1, "centre_eV": -3.29, "lower_mark_eV": -5.6, "upper_mark_eV": -0.7}, "Ni 3d": {"electrons_per_atom": 8.8, "centre_eV": -2.06, "lower_mark_eV": -4.0, "upper_mark_eV": -0.8}, "Cu 3d": {"electrons_per_atom": 9.8, "centre_eV": -2.76, "lower_mark_eV": -4.2, "upper_mark_eV": -1.2}}, "states_at_the_fermi_level_per_eV_per_atom": 0.52, "mean_states_per_eV_per_atom_in_ranges_from_the_fermi_level": {"−1.5 to 0 eV": 1.56, "−0.3 to 0 eV": 0.51, "0 to 0.3 eV": 0.56, "0 to 1.5 eV": 0.52}, "shares_at_the_fermi_level_percent": {"Ni 3d": 53, "W 5d": 30, "Cu 3d": 5, "the rest": 12}, "states_at_the_fermi_level_per_eV_per_atom_of_its_element": {"W 5d": 0.63, "Ni 3d": 0.55, "Cu 3d": 0.1}}, "ground_state": {"method": "r²SCAN", "program": "our DFT code", "energy_above_hull_meV_per_atom": 93, "magnetic_order": "none"}, "notes_on_the_results": {"notes": ["Within 1.5 eV of the Fermi level the density of states, per eV and atom and averaged over about 0.1 eV, is highest (3.01) at the lower end of that range. Within 1.5 eV of the Fermi level it is lowest (0.33) at +1.30 eV."]}, "run_times": {"this_property": ["Our DFT code, r²SCAN single point with density of states (4 atoms, 845 k-points, 6,250-point k-mesh for the density of states): 28 s on 4 vCPUs (Intel Xeon)."]}}